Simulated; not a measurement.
{"formula": "GeSiS3", "space_group": "P2_1/c", "property": "vacancy", "of": {"defect": "S vacancy", "site": ["S", "4e", 0.0492, 0.664, 0.9], "charge": 0}, "method": {"name": "r²SCAN+rVV10 supercell, relaxed in a fixed cell", "program": "dft", "known_error": "In 25 pure metals the vacancy's energy was 0.3 eV from the measured one on average and up to 1.1 eV off, and five vacancies other than O's in compounds with a gap were 0.2 to 1.1 eV too low; no alloy or metallic compound was checked, and of magnetic compounds only two oxides, whose O vacancies were 0.3 and 0.9 eV too high."}, "notes": ["It is in a supercell of 60 atoms that repeats every 10.5 Å.", "In the compound the chemical potential of S is at most its element's, and wherever it is lower, the vacancy costs less by as much.", "Only the neutral defect was calculated, though in a crystal with a gap a charged one may cost less.", "An element's sites are numbered in the order in which the structure lists them.", "The remaining notes are on the crystal's structure and ground state.", "The gap in r²SCAN+rVV10 is typically 20 to 30% too narrow, by our tests."], "values": {"formation_energy_with_its_atom_put_in_its_element_eV": 2.19, "the_same_with_no_atom_moved_eV": 3.01, "element_as": "orthorhombic S₈ (space group Fddd)", "change_of_net_moment_muB": 0.0}, "structure": {"cell": {"a": 7.05, "b": 10.491, "c": 6.562, "beta": 107.14}, "sites": [["Ge", "4e", 0.1244, 0.0429, 0.2774], ["Si", "4e", 0.3083, 0.7245, 0.4861], ["S", "4e", 0.0492, 0.664, 0.9], ["S", "4e", 0.2169, 0.5296, 0.4398], ["S", "4e", 0.5084, 0.7355, 0.8039]], "relaxed_in": "r²SCAN+rVV10", "starting_structure": "a calculated one from the Alexandria database"}, "ground_state": {"method": "r²SCAN+rVV10", "program": "dft", "energy_above_hull_meV_per_atom": 26, "magnetic_order": "none"}, "notes_on_the_results": {"notes": ["Of the sites that DFT relaxed, the cheapest is S1.", "Relaxing moves the nearest atoms: 1 Si by 0.41 Å inwards; 1 Ge by 0.32 Å inwards. The only distance that shortens by 0.4 Å or more, to under 3.6 Å, is Ge–Si, from 3.70 to 2.72 Å.", "The crystal's gap in r²SCAN+rVV10 is 2.33 eV, and the vacancy leaves no level deep in it, and no free electrons or holes. Its filled levels lie in the valence band or near it, so any electrons that it frees lie that low, which doesn't rule out a deep donor.", "A learned potential (PET-OMat) gave DFT its first guesses, and found no other low minimum by pushing the atoms around this vacancy. From the undistorted crystal, DFT reached the same energy. Also relaxed: S2 from its first guess, 0.12 eV higher (its largest move is S's 0.64 Å and its shortest new contact is Ge–S at 2.61 Å); S2 from a pushed guess, 0.18 eV higher (its largest move is S's 0.80 Å and its shortest new contact is Ge–Si at 2.81 Å); S3, 0.43 eV higher (its largest move is Si's 0.42 Å and its shortest new contact is Si–Si at 2.57 Å)."]}, "run_times": {"this_property": ["The learned potential PET-OMat, relaxations of a supercell with a vacancy (59 atoms, 3 defect positions): 47 s on 16 vCPUs (AMD EPYC).", "r²SCAN+rVV10 relaxation in a fixed cell, 8 runs (6 k-points): from 17 s (60 atoms, 7 steps) to 74 s (59 atoms, 15 steps) on 16 vCPUs, summing to 5.3 min.", "r²SCAN+rVV10 single point, 19 runs (59 atoms): from 13 s (6 k-points) to 59 s (6 k-points, spin-polarised) on 16 vCPUs, summing to 9.2 min.", "r²SCAN+rVV10 single point, 2 runs (20 atoms): 7 s (18 k-points) and 43 s (54 k-points) on 4 vCPUs.", "Together these used 4.1 vCPU-hours.", "Its runs, timed or not, include those on the perfect crystal, but not any shared ones behind its element's energy."]}}